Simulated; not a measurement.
{"formula": "La2Cu2O2TeSe", "space_group": "P4mm", "property": "band gap under pressure", "method": {"name": "r²SCAN, from cells of slightly less and more volume with the shape and atoms relaxed, at 0 K", "program": "dft", "known_error": "In our tests of r²SCAN on nine mostly stiff crystals without moments, the gap's dE/d ln V was on average 1.0 eV from the measured one and its dE/dP 7 meV per GPa, though a soft crystal's error per GPa can be many times that."}, "notes": ["The slopes leave out spin–orbit coupling, which can change them.", "The remaining notes are on the crystal's structure and ground state.", "r²SCAN binds monovalent Cu in oxides too weakly against divalent Cu and the metal, by about 0.1 eV for each Cu atom in our test against measurement. So it makes Cu₂O unstable against CuO and Cu, though the real one is stable.", "r²SCAN puts Cu's and Ag's filled d levels too high, so such a compound's gap is typically 0.6 to 1.1 eV too narrow, and can close.", "With spin–orbit coupling a gap in r²SCAN is usually too narrow, so it needn't be nearer the real one than the gap without."], "caution": "Some of these results are doubtful; see the notes after them.", "values": {"gap_slope_with_pressure_meV_per_GPa": -13.3, "gap_slope_with_log_volume_eV": 1.01, "least_direct_gap_slope_with_log_volume_eV": 1.01, "hydrostatic_bulk_modulus_GPa": 75.4}, "structure": {"cell": {"a": 4.117, "c": 9.111}, "sites": [["La", "1a", 0, 0, 0], ["La", "1b", 0.5, 0.5, 0.2658], ["Cu", "2c", 0.5, 0, 0.6597], ["O", "2c", 0.5, 0, 0.134], ["Te", "1a", 0, 0, 0.4768], ["Se", "1b", 0.5, 0.5, 0.8172]], "relaxed_in": "r²SCAN", "starting_structure": "a calculated one from the Open Quantum Materials Database"}, "ground_state": {"method": "r²SCAN", "program": "dft", "energy_above_hull_meV_per_atom": 9, "band_gap_eV": 1.62, "band_gap_with_spin_orbit_eV": 1.49, "magnetic_order": "none"}, "notes_on_the_results": {"notes": ["With 2% less and more volume (steps of 0.02 in ln V), and the shape and atoms relaxed, the pressure changes by +1.57 and −1.44 GPa, which is a bulk modulus of 75.4 GPa. Each 1% of volume changes a by 0.23% and c by 0.55%.", "The r²SCAN gap changes by −24 meV when squeezed and by +17 meV when stretched, so dE/d ln V is 1.01 eV and dE/dP is −13.3 meV per GPa.", "The gap stays direct, so the least direct gap has nearly the same slope.", "Its elastic constants didn't settle whether the structure is mechanically stable, and these results are for it with its symmetry kept."]}, "run_times": {"this_property": ["r²SCAN relaxation in a fixed cell, 5 runs (8 atoms, 256 k-points): from 23 s (2 steps) to 45 s (4 steps) on 4 vCPUs (AMD EPYC), summing to 2.7 min.", "r²SCAN single point with band energies, 3 runs (8 atoms, 64 k-points, bands at 24 k-points): 16 s each on 4 vCPUs (AMD EPYC), summing to 48 s.", "Together these used 14 vCPU-minutes."]}}